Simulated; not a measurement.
{"series": "A free film of antipolar orthorhombic (Pbca) Hf0.5Zr0.5O2 with (210) faces, 8 layers of cations thick, at its crystal's own lattice, with both faces ended alike", "what_changes": "the ending", "about": "These values are gathered from the members' own records, and the series may have further members that aren't given here. A pair of members is compared in the methods that have both. The methods disagree on it if two put it in opposite orders, each by more than any stated margin, and it's otherwise too close to tell if one is within that margin. Signs are counted likewise. A percentage is null where the mean size is within the margin. Agreement between methods doesn't show that they're right.", "quantities": [{"quantity": "the film's gap, in eV", "methods_and_checks": [{"for": ["bare"], "about": "Single points, in VASP unless another code is named, on r²SCAN+rVV10 structures that the learned potential PET-MAD searched, at 0 K with static nuclei. One-shot HSE06 is HSE06's energy and levels on r²SCAN+rVV10's orbitals, without self-consistency. The crystals' ionisation energies in HSE06, one-shot or self-consistent, against 9 from photoemission on oxides and GaN: 7% off on average (our mark is 10%), and 3 are too large in size; the changes between them are 71% off (mark 50%), and 24 of 27 go the right way. This missed our marks. A search with twice the effort, from another seed, found a lower form, by over 0.02 J/m², in 0 of 40 bare films that keep their phase. The largest gain was 0.00 J/m², or 0% of their mean surface energy. The records give the forms so found, but a film with no such start may have missed as much. One-shot gaps are wider than self-consistent ones by 10% in TiO2, 32% in CeO2, and within 5% of them in our other compounds that had both."}, {"for": ["3 × (H2O taken up) on each face", "6 × (H2O taken up) on each face"], "about": "Single points, in VASP unless another code is named, on r²SCAN+rVV10 structures that the learned potential PET-MAD searched, at 0 K with static nuclei. One-shot HSE06 is HSE06's energy and levels on r²SCAN+rVV10's orbitals, without self-consistency. The crystals' ionisation energies in HSE06, one-shot or self-consistent, against 9 from photoemission on oxides and GaN: 7% off on average (our mark is 10%), and 3 are too large in size; the changes between them are 71% off (mark 50%), and 24 of 27 go the right way. This missed our marks. A search with twice the effort, from another seed, found a lower form, by over 0.02 J/m², in 3 of 34 films with an ending or moved ions that keep their phase. The largest gain was 0.09 J/m², or 8% of their mean surface energy. The records give the forms so found, but a film with no such start may have missed as much. With hydrogen on the faces, the levels depend on which of several nearly tied arrangements is lowest. In 33 of our first 94 watered films with several forms, those within 0.1 eV of each other differed by over 0.5 eV in the vacuum's step, and by up to 1.9 eV, or 30% of an ionisation energy. One-shot gaps are wider than self-consistent ones by 10% in TiO2, 32% in CeO2, and within 5% of them in our other compounds that had both."}], "members": [{"member": "bare", "r²SCAN+rVV10": 3.97, "one-shot HSE06": 5.19}, {"member": "3 × (H2O taken up) on each face", "r²SCAN+rVV10": 4.07, "one-shot HSE06": 5.32}, {"member": "6 × (H2O taken up) on each face", "r²SCAN+rVV10": 4.57, "one-shot HSE06": 5.81}], "agreement": {"margin": 0.05, "one-shot HSE06 against r²SCAN+rVV10": {"on_each_member's_sign": {"agree": 3, "disagree": 0}, "on_each_pair's_order": {"agree": 3, "disagree": 0}, "mean_difference": 1.24, "mean_absolute_difference_as_percent_of_the_mean_size": 29.4, "mean_absolute_difference_in_changes_between_members_as_percent_of_their_mean_size": 5.0}}}, {"quantity": "the crystal's ionisation energy through the film's faces, as their mean, in eV", "methods_and_checks": [{"for": ["bare"], "about": "Single points, in VASP unless another code is named, on r²SCAN+rVV10 structures that the learned potential PET-MAD searched, at 0 K with static nuclei. One-shot HSE06 is HSE06's energy and levels on r²SCAN+rVV10's orbitals, without self-consistency. The crystals' ionisation energies in HSE06, one-shot or self-consistent, against 9 from photoemission on oxides and GaN: 7% off on average (our mark is 10%), and 3 are too large in size; the changes between them are 71% off (mark 50%), and 24 of 27 go the right way. This missed our marks. A search with twice the effort, from another seed, found a lower form, by over 0.02 J/m², in 0 of 40 bare films that keep their phase. The largest gain was 0.00 J/m², or 0% of their mean surface energy. The records give the forms so found, but a film with no such start may have missed as much. One-shot gaps are wider than self-consistent ones by 10% in TiO2, 32% in CeO2, and within 5% of them in our other compounds that had both."}, {"for": ["3 × (H2O taken up) on each face", "6 × (H2O taken up) on each face"], "about": "Single points, in VASP unless another code is named, on r²SCAN+rVV10 structures that the learned potential PET-MAD searched, at 0 K with static nuclei. One-shot HSE06 is HSE06's energy and levels on r²SCAN+rVV10's orbitals, without self-consistency. The crystals' ionisation energies in HSE06, one-shot or self-consistent, against 9 from photoemission on oxides and GaN: 7% off on average (our mark is 10%), and 3 are too large in size; the changes between them are 71% off (mark 50%), and 24 of 27 go the right way. This missed our marks. A search with twice the effort, from another seed, found a lower form, by over 0.02 J/m², in 3 of 34 films with an ending or moved ions that keep their phase. The largest gain was 0.09 J/m², or 8% of their mean surface energy. The records give the forms so found, but a film with no such start may have missed as much. With hydrogen on the faces, the levels depend on which of several nearly tied arrangements is lowest. In 33 of our first 94 watered films with several forms, those within 0.1 eV of each other differed by over 0.5 eV in the vacuum's step, and by up to 1.9 eV, or 30% of an ionisation energy. One-shot gaps are wider than self-consistent ones by 10% in TiO2, 32% in CeO2, and within 5% of them in our other compounds that had both."}], "members": [{"member": "bare", "r²SCAN+rVV10": 6.32, "one-shot HSE06": 7.07}, {"member": "3 × (H2O taken up) on each face", "r²SCAN+rVV10": 6.67, "one-shot HSE06": 7.42}, {"member": "6 × (H2O taken up) on each face", "r²SCAN+rVV10": 6.39, "one-shot HSE06": 7.15}], "agreement": {"margin": 0.05, "one-shot HSE06 against r²SCAN+rVV10": {"on_each_member's_sign": {"agree": 3, "disagree": 0}, "on_each_pair's_order": {"agree": 3, "disagree": 0}, "mean_difference": 0.753, "mean_absolute_difference_as_percent_of_the_mean_size": 11.7, "mean_absolute_difference_in_changes_between_members_as_percent_of_their_mean_size": 2.9}}}, {"quantity": "the mean surface stress, in N/m", "methods_and_checks": [{"for": ["bare"], "about": "Single points, in VASP unless another code is named, on r²SCAN+rVV10 structures that the learned potential PET-MAD searched, at 0 K with static nuclei. One-shot HSE06 is HSE06's energy and levels on r²SCAN+rVV10's orbitals, without self-consistency. It hasn't been checked against measurements. A search with twice the effort, from another seed, found a lower form, by over 0.02 J/m², in 0 of 40 bare films that keep their phase. The largest gain was 0.00 J/m², or 0% of their mean surface energy. The records give the forms so found, but a film with no such start may have missed as much."}, {"for": ["3 × (H2O taken up) on each face", "6 × (H2O taken up) on each face"], "about": "Single points, in VASP unless another code is named, on r²SCAN+rVV10 structures that the learned potential PET-MAD searched, at 0 K with static nuclei. One-shot HSE06 is HSE06's energy and levels on r²SCAN+rVV10's orbitals, without self-consistency. It hasn't been checked against measurements. A search with twice the effort, from another seed, found a lower form, by over 0.02 J/m², in 3 of 34 films with an ending or moved ions that keep their phase. The largest gain was 0.09 J/m², or 8% of their mean surface energy. The records give the forms so found, but a film with no such start may have missed as much."}], "members": [{"member": "bare", "r²SCAN+rVV10": -1.05}, {"member": "3 × (H2O taken up) on each face", "r²SCAN+rVV10": -0.35}, {"member": "6 × (H2O taken up) on each face", "r²SCAN+rVV10": -0.17}]}, {"quantity": "the mean surface energy of its two faces, against free H2O at 0 K, in J/m²", "methods_and_checks": ["Single points, in VASP unless another code is named, on r²SCAN+rVV10 structures that the learned potential PET-MAD searched, at 0 K with static nuclei. One-shot HSE06 is HSE06's energy and levels on r²SCAN+rVV10's orbitals, without self-consistency. r²SCAN+rVV10's adsorption energies of water, with no vibrations, against 10 heats measured on oxides' powders: 39% off on average (our mark is 25%), and 10 are too large in size; the changes between them are 59% off (mark 50%), and 26 of 33 go the right way. This missed our marks. r²SCAN+rVV10's adsorption energies of water and ammonia, with no vibrations, against 6 from thermal desorption off single faces of TiO2 and MgO: 24% off on average (our mark is 25%), and 5 are too large in size; the changes between them are 40% off (mark 50%), and 6 of 6 go the right way. This met our marks. r²SCAN+rVV10's surface energies with water, against 7 measured on powders: 62% off on average (our mark is 25%), and 0 are too large in size; the changes between them are 92% off (mark 50%), and 13 of 17 go the right way. This missed our marks. A search with twice the effort, from another seed, found a lower form, by over 0.02 J/m², in 3 of 34 films with an ending or moved ions that keep their phase. The largest gain was 0.09 J/m², or 8% of their mean surface energy. The records give the forms so found, but a film with no such start may have missed as much."], "members": [{"member": "3 × (H2O taken up) on each face", "r²SCAN+rVV10": 0.656, "r²SCAN": 0.492, "PBEsol": 0.456, "LDA": 0.449, "one-shot HSE06": 0.448}, {"member": "6 × (H2O taken up) on each face", "r²SCAN+rVV10": -0.287, "r²SCAN": -0.338, "PBEsol": -0.395, "LDA": -0.707, "one-shot HSE06": -0.227}], "agreement": {"margin": 0.02, "all methods": {"on_each_member's_sign": {"agree": 2, "disagree": 0}, "on_each_pair's_order": {"agree": 1, "disagree": 0}}, "r²SCAN against r²SCAN+rVV10": {"on_each_member's_sign": {"agree": 2, "disagree": 0}, "on_each_pair's_order": {"agree": 1, "disagree": 0}, "mean_difference": -0.108, "mean_absolute_difference_as_percent_of_the_mean_size": 22.8, "mean_absolute_difference_in_changes_between_members_as_percent_of_their_mean_size": 12.0}, "PBEsol against r²SCAN+rVV10": {"on_each_member's_sign": {"agree": 2, "disagree": 0}, "on_each_pair's_order": {"agree": 1, "disagree": 0}, "mean_difference": -0.154, "mean_absolute_difference_as_percent_of_the_mean_size": 32.7, "mean_absolute_difference_in_changes_between_members_as_percent_of_their_mean_size": 9.8}, "LDA against r²SCAN+rVV10": {"on_each_member's_sign": {"agree": 2, "disagree": 0}, "on_each_pair's_order": {"agree": 1, "disagree": 0}, "mean_difference": -0.314, "mean_absolute_difference_as_percent_of_the_mean_size": 66.5, "mean_absolute_difference_in_changes_between_members_as_percent_of_their_mean_size": 22.6}, "one-shot HSE06 against r²SCAN+rVV10": {"on_each_member's_sign": {"agree": 2, "disagree": 0}, "on_each_pair's_order": {"agree": 1, "disagree": 0}, "mean_difference": -0.074, "mean_absolute_difference_as_percent_of_the_mean_size": 28.4, "mean_absolute_difference_in_changes_between_members_as_percent_of_their_mean_size": 28.4}}}, {"quantity": "the film's energy over the compound's usual crystal, against free H2O at 0 K, in meV per cation", "methods_and_checks": ["Single points, in VASP unless another code is named, on r²SCAN+rVV10 structures that the learned potential PET-MAD searched, at 0 K with static nuclei. One-shot HSE06 is HSE06's energy and levels on r²SCAN+rVV10's orbitals, without self-consistency. r²SCAN+rVV10's adsorption energies of water, with no vibrations, against 10 heats measured on oxides' powders: 39% off on average (our mark is 25%), and 10 are too large in size; the changes between them are 59% off (mark 50%), and 26 of 33 go the right way. This missed our marks. r²SCAN+rVV10's adsorption energies of water and ammonia, with no vibrations, against 6 from thermal desorption off single faces of TiO2 and MgO: 24% off on average (our mark is 25%), and 5 are too large in size; the changes between them are 40% off (mark 50%), and 6 of 6 go the right way. This met our marks. r²SCAN+rVV10's surface energies with water, against 7 measured on powders: 62% off on average (our mark is 25%), and 0 are too large in size; the changes between them are 92% off (mark 50%), and 13 of 17 go the right way. This missed our marks. A search with twice the effort, from another seed, found a lower form, by over 0.02 J/m², in 3 of 34 films with an ending or moved ions that keep their phase. The largest gain was 0.09 J/m², or 8% of their mean surface energy. The records give the forms so found, but a film with no such start may have missed as much."], "members": [{"member": "3 × (H2O taken up) on each face", "r²SCAN+rVV10": 209.9, "r²SCAN": 182.1, "PBEsol": 171.7, "LDA": 155.9, "one-shot HSE06": 183.5}, {"member": "6 × (H2O taken up) on each face", "r²SCAN+rVV10": -60.3, "r²SCAN": -55.4, "PBEsol": -71.9, "LDA": -175.2, "one-shot HSE06": -10.0}], "agreement": {"margin": 3.0, "all methods": {"on_each_member's_sign": {"agree": 2, "disagree": 0}, "on_each_pair's_order": {"agree": 1, "disagree": 0}}, "r²SCAN against r²SCAN+rVV10": {"on_each_member's_sign": {"agree": 2, "disagree": 0}, "on_each_pair's_order": {"agree": 1, "disagree": 0}, "mean_difference": -11.5, "mean_absolute_difference_as_percent_of_the_mean_size": 12.1, "mean_absolute_difference_in_changes_between_members_as_percent_of_their_mean_size": 12.1}, "PBEsol against r²SCAN+rVV10": {"on_each_member's_sign": {"agree": 2, "disagree": 0}, "on_each_pair's_order": {"agree": 1, "disagree": 0}, "mean_difference": -24.9, "mean_absolute_difference_as_percent_of_the_mean_size": 18.4, "mean_absolute_difference_in_changes_between_members_as_percent_of_their_mean_size": 9.8}, "LDA against r²SCAN+rVV10": {"on_each_member's_sign": {"agree": 2, "disagree": 0}, "on_each_pair's_order": {"agree": 1, "disagree": 0}, "mean_difference": -84.4, "mean_absolute_difference_as_percent_of_the_mean_size": 62.5, "mean_absolute_difference_in_changes_between_members_as_percent_of_their_mean_size": 22.5}, "one-shot HSE06 against r²SCAN+rVV10": {"on_each_member's_sign": {"agree": 2, "disagree": 0}, "on_each_pair's_order": {"agree": 1, "disagree": 0}, "mean_difference": 11.9, "mean_absolute_difference_as_percent_of_the_mean_size": 28.4, "mean_absolute_difference_in_changes_between_members_as_percent_of_their_mean_size": 28.4}}}, {"quantity": "the energy of the change from the bare film, against free H2O at 0 K, in eV for each (H2O taken up)", "methods_and_checks": ["Single points, in VASP unless another code is named, on r²SCAN+rVV10 structures that the learned potential PET-MAD searched, at 0 K with static nuclei. One-shot HSE06 is HSE06's energy and levels on r²SCAN+rVV10's orbitals, without self-consistency. r²SCAN+rVV10's adsorption energies of water, with no vibrations, against 10 heats measured on oxides' powders: 39% off on average (our mark is 25%), and 10 are too large in size; the changes between them are 59% off (mark 50%), and 26 of 33 go the right way. This missed our marks. r²SCAN+rVV10's adsorption energies of water and ammonia, with no vibrations, against 6 from thermal desorption off single faces of TiO2 and MgO: 24% off on average (our mark is 25%), and 5 are too large in size; the changes between them are 40% off (mark 50%), and 6 of 6 go the right way. This met our marks. r²SCAN+rVV10's surface energies with water, against 7 measured on powders: 62% off on average (our mark is 25%), and 0 are too large in size; the changes between them are 92% off (mark 50%), and 13 of 17 go the right way. This missed our marks. A search with twice the effort, from another seed, found a lower form, by over 0.02 J/m², in 3 of 34 films with an ending or moved ions that keep their phase. The largest gain was 0.09 J/m², or 8% of their mean surface energy. The records give the forms so found, but a film with no such start may have missed as much."], "members": [{"member": "3 × (H2O taken up) on each face", "r²SCAN+rVV10": -1.998, "r²SCAN": -1.872, "PBEsol": -1.72, "LDA": -2.03, "one-shot HSE06": -1.724}, {"member": "6 × (H2O taken up) on each face", "r²SCAN+rVV10": -1.719, "r²SCAN": -1.569, "PBEsol": -1.51, "LDA": -1.898, "one-shot HSE06": -1.378}], "agreement": {"margin": 0.03, "all methods": {"on_each_member's_sign": {"agree": 2, "disagree": 0}, "on_each_pair's_order": {"agree": 1, "disagree": 0}}, "r²SCAN against r²SCAN+rVV10": {"on_each_member's_sign": {"agree": 2, "disagree": 0}, "on_each_pair's_order": {"agree": 1, "disagree": 0}, "mean_difference": 0.138, "mean_absolute_difference_as_percent_of_the_mean_size": 7.4, "mean_absolute_difference_in_changes_between_members_as_percent_of_their_mean_size": 8.6}, "PBEsol against r²SCAN+rVV10": {"on_each_member's_sign": {"agree": 2, "disagree": 0}, "on_each_pair's_order": {"agree": 1, "disagree": 0}, "mean_difference": 0.244, "mean_absolute_difference_as_percent_of_the_mean_size": 13.1, "mean_absolute_difference_in_changes_between_members_as_percent_of_their_mean_size": 24.7}, "LDA against r²SCAN+rVV10": {"on_each_member's_sign": {"agree": 2, "disagree": 0}, "on_each_pair's_order": {"agree": 1, "disagree": 0}, "mean_difference": -0.105, "mean_absolute_difference_as_percent_of_the_mean_size": 5.7, "mean_absolute_difference_in_changes_between_members_as_percent_of_their_mean_size": 52.7}, "one-shot HSE06 against r²SCAN+rVV10": {"on_each_member's_sign": {"agree": 2, "disagree": 0}, "on_each_pair's_order": {"agree": 1, "disagree": 0}, "mean_difference": 0.308, "mean_absolute_difference_as_percent_of_the_mean_size": 16.5, "mean_absolute_difference_in_changes_between_members_as_percent_of_their_mean_size": 24.0}}}]}